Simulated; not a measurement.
{"material": "ZnO, as a (0001) film at +3% biaxial strain", "series": ["Wurtzites, in a cell of 48 formula units, as a film at +3% strain: the host changes", "ZnO, in a cell of 48 formula units, as a film: the strain changes"], "method": "Plane-wave PAW DFT in our DFT code, with static nuclei, in a neutral periodic cell of 48 formula units, Zn48O48. Structures were searched with the learned potential PET-MAD, which also proposed the steps, and relaxed on r²SCAN+rVV10's forces at the k-point (¼, ¼, ¼). Values in r²SCAN, PBEsol and LDA are each relaxed again in that functional, on its own lattice, and HSE06's are single points on the r²SCAN+rVV10 structures. Energies, gaps and charges are taken on four k-points that include Γ, after a search for lower electronic states, which also tries spin in the main method, and in the others if the gap is narrow. A gap is between the last filled and the first empty level there, a defect's included. The smooth cutoff is centred at 570 eV, or 510 eV in HSE06. The film is a bulk cell with no surfaces, whose plane is held at this strain from the same composition's stress-free wurtzite phase (positive is tensile). Its height is free. The RPA (with screening to 400 eV) and G₀W₀ are single points on r²SCAN's orbitals, with the r²SCAN+rVV10 structures folded back to their small cells (8×8×5 k-points for 4 atoms). Coordinations are Hoppe's effective ones, with their weighted bond lengths. The layered structure is the wurtzite's own cell, relaxed with each column's mean buckling held at zero, so it needn't be a minimum. Two cells' levels are lined up by the mean electrostatic potential at their O atoms. There is no vibrational, surface or interface energy.", "known_errors": ["The checks against measurements give mean differences, for r²SCAN+rVV10 unless another method is named. Our marks were set beforehand. A value's is in brackets, and changes between compositions or stresses have to be within 50% of their size, with 80% going the right way.", "The lattice constant a, against AlScN and GaScN films: 0.8% off on 13 values (mark 1%); the changes are 31% off; 9 of 9 go the right way. This met our marks.", "The ratio c/a, against AlScN, AlBN, GaScN and ZnMgO films: 0.9% off on 20 values (mark 1.5%); the changes are 33% off; 12 of 12 go the right way. This met our marks.", "The HSE06 gap, against AlScN, AlBN, AlYN and ZnMgO films: 12% off on 13 values (mark 10%); the changes are 39% off; 7 of 8 go the right way. This missed our marks.", "The dopant's share past which rock salt is lower than wurtzite, against where it first appears in films: 33% off on 4 values (mark 25%). This missed our marks. It's 49% against 35 to 40% in AlScN, 37% against 58% in ZnMgO, and 19% against 30% in AlCrN.", "Other dopants weren't checked, nor the effects of vacancies or strain.", "VASP's r²SCAN+rVV10 differs by 1% on 7 energies (of 339 meV per formula unit on average).", "In undoped crystals, on 33 energies (of 350 meV per formula unit on average), the differences from the RPA are 3% for r²SCAN+rVV10, 5% for r²SCAN, 9% for PBEsol, 6% for LDA and 4% for HSE06.", "A doped cell's stress-free phases are searched twice, the second time harder. So a lower form may remain.", "Another quasi-random arrangement of the dopants changed 36 energies between phases by 5% on average, and 27 meV per formula unit at most."], "doubts": ["Some of these results are doubtful; see the notes after them."], "energy_over_the_wurtzite_phase_meV_per_formula_unit": {"layered hexagonal (held flat)": {"r²SCAN+rVV10": 108.8, "r²SCAN": 114.9, "PBEsol": 117.4, "LDA": 123.9, "HSE06": 149.5, "RPA@r²SCAN": 128.4, "methods_agree_on_the_sign": "yes"}}, "lowest_of_these": {"r²SCAN+rVV10": "wurtzite", "r²SCAN": "wurtzite", "PBEsol": "wurtzite", "LDA": "wurtzite", "HSE06": "wurtzite", "RPA@r²SCAN": "wurtzite"}, "changes": {"from": "ZnO, as a (0001) film at 0% biaxial strain", "the layered hexagonal (held flat) phase's energy over the wurtzite phase's, in meV per formula unit": {"r²SCAN+rVV10": -142.7, "r²SCAN": -134.2, "PBEsol": -129.6, "LDA": -144.9, "HSE06": -136.8, "RPA@r²SCAN": -149.7, "methods_agree_on_the_sign": "yes"}, "the wurtzite phase's gap, in eV": {"r²SCAN+rVV10": 0.02, "r²SCAN": 0.02, "PBEsol": 0.02, "LDA": 0.02, "HSE06": 0.0, "G₀W₀@r²SCAN": -0.02, "methods_agree_on_the_sign": "too close to tell"}, "the wurtzite phase's last filled and first empty levels, in eV": {"HSE06": [-0.14, -0.14]}}, "phases": {"wurtzite": {"search": "PET-MAD relaxed 1 start, of which 1 kept this phase, and r²SCAN+rVV10 refined 1.", "r²SCAN+rVV10": {"a_A": 3.322, "c_A": 5.02, "c_over_a": 1.511, "mean_u": 0.397, "least_and_most_buckling_of_a_column_A": [0.52, 0.52], "volume_per_cation_site_A3": 23.99, "by_element": {"Zn": {"coordination": 4.0, "bond_A": 1.988, "bader_charge_e": 1.29}, "O": {"coordination": 4.0, "bond_A": 1.988, "bader_charge_e": -1.29}}, "mean_stress_in_the_plane_GPa": 6.1}, "r²SCAN": {"a_A": 3.333, "c_A": 5.036}, "PBEsol": {"a_A": 3.326, "c_A": 5.047}, "LDA": {"a_A": 3.283, "c_A": 4.984}, "gap_eV": {"r²SCAN+rVV10": 1.23, "r²SCAN": 1.28, "PBEsol": 0.74, "LDA": 0.83, "HSE06": 2.57, "G₀W₀@r²SCAN": 3.07}}, "layered hexagonal (held flat)": {"r²SCAN+rVV10": {"a_A": 3.322, "c_A": 4.614, "c_over_a": 1.389, "mean_u": 0.5, "least_and_most_buckling_of_a_column_A": [0.0, 0.0], "volume_per_cation_site_A3": 22.05, "by_element": {"Zn": {"coordination": 3.7, "bond_A": 1.957, "bader_charge_e": 1.31}, "O": {"coordination": 3.7, "bond_A": 1.957, "bader_charge_e": -1.31}}, "mean_stress_in_the_plane_GPa": -8.1}, "r²SCAN": {"a_A": 3.333, "c_A": 4.643}, "PBEsol": {"a_A": 3.326, "c_A": 4.656}, "LDA": {"a_A": 3.283, "c_A": 4.589}, "gap_eV": {"r²SCAN+rVV10": 1.47, "r²SCAN": 1.5, "PBEsol": 0.97, "LDA": 1.09, "HSE06": 2.86}, "last_filled_and_first_empty_levels'_shifts_from_the_wurtzite_phase_eV": {"HSE06": [0.08, 0.37]}}}, "r²SCAN+rVV10_structure_of_the_wurtzite_phase": {"cell_A": [[9.967, 0.0, 0.0], [0.0, 11.509, 0.0], [0.0, 0.0, 10.04]], "fractional_positions": {"Zn": "0.9999 0.0000 0.0000; 0.1666 0.2500 0.0000; 0.0000 0.1667 0.2500; 0.1667 0.4167 0.2500; 0.0000 0.0000 0.5000; 0.1666 0.2500 0.5000; 0.0000 0.1667 0.7500; 0.1667 0.4167 0.7500; 0.0000 0.5000 0.0000; 0.1666 0.7500 0.0000; 0.0001 0.6667 0.2500; 0.1667 0.9167 0.2500; 0.0000 0.5000 0.5000; 0.1666 0.7500 0.5000; 0.0000 0.6667 0.7500; 0.1667 0.9166 0.7500; 0.3333 0.0000 0.0000; 0.5000 0.2500 0.0000; 0.3334 0.1667 0.2500; 0.5001 0.4166 0.2500; 0.3333 0.0000 0.5000; 0.5000 0.2500 0.5000; 0.3334 0.1667 0.7500; 0.5000 0.4167 0.7500; 0.3333 0.5000 0.0000; 0.5000 0.7500 0.0000; 0.3334 0.6666 0.2500; 0.5000 0.9167 0.2500; 0.3333 0.5000 0.5000; 0.5000 0.7500 0.5000; 0.3334 0.6667 0.7500; 0.5000 0.9167 0.7500; 0.6666 0.0000 0.0000; 0.8333 0.2500 0.0000; 0.6667 0.1667 0.2500; 0.8334 0.4167 0.2500; 0.6666 0.0000 0.5000; 0.8333 0.2500 0.5000; 0.6667 0.1667 0.7500; 0.8334 0.4167 0.7500; 0.6666 0.5000 0.0000; 0.8333 0.7500 0.0000; 0.6667 0.6667 0.2500; 0.8334 0.9167 0.2500; 0.6667 0.5000 0.5000; 0.8333 0.7500 0.5000; 0.6667 0.6667 0.7500; 0.8334 0.9167 0.7500", "O": "0.0001 0.0000 0.1985; 0.1667 0.2500 0.1985; 0.9999 0.1667 0.4485; 0.1666 0.4167 0.4485; 0.0001 0.0000 0.6985; 0.1667 0.2500 0.6985; 0.9999 0.1667 0.9485; 0.1666 0.4167 0.9485; 0.0000 0.5000 0.1985; 0.1667 0.7500 0.1985; 0.9999 0.6667 0.4485; 0.1666 0.9167 0.4485; 0.0001 0.5000 0.6985; 0.1667 0.7500 0.6985; 0.9999 0.6667 0.9485; 0.1666 0.9167 0.9485; 0.3334 0.0000 0.1985; 0.5000 0.2500 0.1985; 0.3333 0.1667 0.4485; 0.5000 0.4167 0.4485; 0.3334 0.0000 0.6985; 0.5000 0.2500 0.6985; 0.3333 0.1667 0.9485; 0.4999 0.4167 0.9485; 0.3334 0.5000 0.1985; 0.5000 0.7500 0.1985; 0.3333 0.6667 0.4486; 0.4999 0.9167 0.4485; 0.3334 0.5000 0.6985; 0.5001 0.7500 0.6985; 0.3333 0.6667 0.9486; 0.5000 0.9167 0.9485; 0.6667 0.0000 0.1985; 0.8334 0.2500 0.1985; 0.6666 0.1667 0.4485; 0.8333 0.4167 0.4485; 0.6667 0.0000 0.6985; 0.8334 0.2500 0.6985; 0.6666 0.1667 0.9485; 0.8333 0.4167 0.9485; 0.6667 0.5000 0.1985; 0.8334 0.7500 0.1985; 0.6666 0.6667 0.4485; 0.8333 0.9167 0.4485; 0.6667 0.5000 0.6985; 0.8334 0.7500 0.6985; 0.6666 0.6667 0.9485; 0.8333 0.9167 0.9485"}}, "notes_on_the_results": {"doubts": ["In G₀W₀ our DFT code warned of ill_defined."]}, "run_times": ["one phase's search with PET-MAD, and its r²SCAN+rVV10 relaxations in our DFT code (96 atoms): 60 s on 4 vCPUs (AMD EPYC).", "one phase's r²SCAN+rVV10 relaxations in our DFT code as a clamped film, with starts and steps from PET-MAD (96 atoms): 53 s on 4 vCPUs (AMD EPYC).", "one route's r²SCAN+rVV10 relaxations and elastic bands in our DFT code, with starts and steps from PET-MAD (96 atoms): 551 s on 4 vCPUs (AMD EPYC).", "r²SCAN+rVV10 single points in our DFT code, with a search for lower electronic states and Bader charges (96 atoms): 301 s on 8 vCPUs (AMD EPYC).", "the phases, bands and saddle relaxed again in r²SCAN, in our DFT code, with steps from PET-MAD (96 atoms): 520 s on 4 vCPUs (AMD EPYC).", "r²SCAN single points in our DFT code, with a search for lower electronic states (96 atoms): 60 s on 8 vCPUs (AMD EPYC).", "the phases, bands and saddle relaxed again in PBEsol, in our DFT code, with steps from PET-MAD (96 atoms): 453 s on 4 vCPUs (AMD EPYC).", "PBEsol single points in our DFT code, with a search for lower electronic states (96 atoms): 52 s on 8 vCPUs (AMD EPYC).", "the phases, bands and saddle relaxed again in LDA, in our DFT code, with steps from PET-MAD (96 atoms): 360 s on 4 vCPUs (AMD EPYC).", "LDA single points in our DFT code, with a search for lower electronic states (96 atoms): 66 s on 8 vCPUs (AMD EPYC).", "HSE06 single points in our DFT code, with a search for lower electronic states (96 atoms): 29 s on one H200.", "single point with r²SCAN, then the RPA, in our DFT code, 2 runs (4 atoms): 13 to 15 s each on one H200.", "single point with r²SCAN, then the RPA, in our DFT code (4 atoms): 11 s on one H100.", "single point with r²SCAN, then GW, in our DFT code (4 atoms): 16 s on one H200."]}